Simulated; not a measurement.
{"formula": "BaCrF5", "space_group": "P2_12_12_1", "property": "band gap", "method": {"name": "HSE06, without phonons or spin–orbit coupling", "program": "dft", "known_error": "In our tests on 44 magnetic insulators of 3d metals, HSE06 missed the measured gap, mostly an edge of absorption, by 0.7 eV on average, and was usually too wide."}, "notes": ["HSE06's band edges were sought on its k-mesh, at points where the ground state's bands lie at or near their edges, and where its own levels pointed to a narrower gap. So a place that symmetry doesn't fix is usually taken from those bands, and is only rough.", "Excitations within a partly filled d shell can absorb light far below this gap.", "Coordinates of k are in the reciprocal axes of the conventional cell.", "The remaining notes are on the crystal's structure and ground state.", "r²SCAN+U can choose the wrong magnetic order, or give one to a crystal that really has none."], "values": {"band_gap_eV": 5.84, "gap_type": "direct", "valence_top_at": "near k = (0.14, 0.5, 0)", "conduction_bottom_at": "near k = (0.14, 0.5, 0)", "least_direct_gap_eV": 5.84, "sizes_of_the_largest_moments_within_atomic_spheres_μB": {"Cr": 2.4}}, "structure": {"cell": {"a": 4.911, "b": 5.71, "c": 13.941}, "sites": [["Ba", "4a", 0.2284, 0.1592, 0.1583], ["Cr", "4a", 0.1727, 0.1459, 0.4156], ["F", "4a", 0.0139, 0.8702, 0.0021], ["F", "4a", 0.0236, 0.8954, 0.4862], ["F", "4a", 0.1282, 0.6506, 0.1684], ["F", "4a", 0.174, 0.0743, 0.8297], ["F", "4a", 0.1937, 0.6019, 0.8393]], "relaxed_in": "r²SCAN+U (U = 1 eV on Cr)", "starting_structure": "a calculated one from the Materials Project"}, "ground_state": {"method": "r²SCAN+U", "program": "dft", "energy_above_hull_meV_per_atom": 0, "band_gap_eV": 4.06, "magnetic_order": "antiferromagnetic"}, "notes_on_the_results": {"notes": ["The valence bands are as high at the zone-boundary point k = (0.5, 0.5, 0), to within 0.01 eV."]}, "run_times": {"this_property": ["HSE06 single point with band energies (28 atoms, 18 k-points, bands at 4 k-points, spin-polarised): 1.8 min on 16 vCPUs (AMD EPYC)."]}}